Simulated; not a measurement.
{"formula": "Ca2V2O7", "space_group": "P-1", "property": "spin–orbit splittings at the band edges", "method": {"name": "r²SCAN with spin–orbit coupling", "program": "dft", "known_error": "In our tests on 11 semiconductors with no atom heavier than tellurium, r²SCAN's split-off energies were typically 5% under the measured ones (in Carrier and Wei, arXiv:cond-mat/0403409), while its gaps are usually too narrow, and its spin splittings have had only one test against measurement (Sakano et al., arXiv:1205.3005)."}, "notes": ["The bands, and so the gap, were made self-consistent with spin–orbit coupling, with no atom moved.", "The crystal has an inversion, which with time reversal keeps every level twofold, so no band's spins are split.", "Coordinates of k are in the reciprocal axes of the conventional cell.", "The remaining notes are on the crystal's structure and ground state.", "In our tests on thirteen oxides of pentavalent V, the gap in r²SCAN was from 13% narrower than the measured one to 30% wider, and more often wider."], "structure": {"cell": {"a": 6.661, "b": 6.942, "c": 7.023, "alpha": 85.83, "beta": 63.81, "gamma": 82.68}, "sites": [["Ca", "2i", 0.236, 0.448, 0.2374], ["Ca", "2i", 0.244, 0.841, 0.8293], ["V", "2i", 0.2246, 0.9492, 0.3447], ["V", "2i", 0.3021, 0.3335, 0.7337], ["O", "2i", 0.0384, 0.9045, 0.63], ["O", "2i", 0.1402, 0.1809, 0.9214], ["O", "2i", 0.1555, 0.4465, 0.6036], ["O", "2i", 0.2547, 0.7861, 0.1711], ["O", "2i", 0.3643, 0.5061, 0.8603], ["O", "2i", 0.3886, 0.1294, 0.2379], ["O", "2i", 0.4524, 0.8, 0.4364]], "relaxed_in": "r²SCAN", "starting_structure": "a calculated one from the Materials Project"}, "values": {"r²SCAN_gap_without_the_coupling_eV": 3.23, "r²SCAN_gap_with_the_coupling_eV": 3.23, "valence_top_at": "zone-boundary point k = (0, 0.5, 0.5)", "conduction_bottom_at": "near k = (0.42, 0.15, −0.15)", "valence_spin_splitting_meV": 0, "valence_spin_splitting_coefficient_α_eV_Å": 0, "conduction_spin_splitting_meV": 0, "conduction_spin_splitting_coefficient_α_eV_Å": 0}, "measured": ["Measured: band gap 2.67 eV (powder, UV-visible absorption edge)."], "ground_state": {"method": "r²SCAN", "program": "dft", "energy_above_hull_meV_per_atom": 0, "magnetic_order": "none"}, "notes_on_the_results": {"notes": ["Without the coupling, neither edge is a threefold level that lies clear of the other bands, so no split-off energy is given."]}, "run_times": {"this_property": ["r²SCAN+SOC single point with band energies (22 atoms, 36 k-points, with a search for the band edges): 15 min on 16 vCPUs (AMD EPYC)."]}}